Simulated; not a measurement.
{"material": "amorphous N₅₃Si₄₇ at 2.884 g/cm³", "family": "covalent amorphous films", "design": {"base": "Si", "second": "N", "second_percent": 53, "third": null, "third_percent": 0, "fourth": null, "fourth_percent": 0, "packing": 97}, "nominal_atomic_percent": {"N": 53.0, "Si": 47.0}, "method": "One cell of this glass, which learned potentials quenched from the melt and DFT then relaxed. One cell's values scatter about the glass's. Springs hindered gas molecules from forming while it was hot, and where there is Si they also hinder any O from bonding to C or H. The density is an input. So fast a quench leaves far more dangling bonds than a real film has, and the composition may really crystallise or unmix. VASP then calculated the cells in r²SCAN+rVV10 at one k-point, without spin. A cell counts as relaxed if no force is over 0.15 eV/Å. A learned potential proposes how the ions follow a strain or a field, and directions in which it slides are pinned. That can leave one cell's modulus a fifth too high. The moduli are Voigt's averages, an upper bound. Neighbours are counted within 0.4 Å of the sum of their covalent radii but not across four-membered rings, and their means are over the atoms other than hydrogen. The mean bond length averages each kind of bond's median, and leaves out bonds to hydrogen. The formation energy is from the elements' crystals and molecules, whose runs had their own cutoff and k-meshes, with no correction. The electrons' responses are plain r²SCAN's. The spectrum is of independent electrons on a finer mesh, with the empty bands raised by HSE06's shift. The index is at 633 nm, from ε∞ in a finite field, with that spectrum's dispersion. A defect's absorption can pull a cell's index below √ε∞.", "check_against_measurements": {"summary": "Against measurements on deposited films, at their measured densities, this method's mean error, and its root-mean-square error in a change, were: Young's modulus 15% high and 31% (9 cases, and 4 with no value); index 31% high and 76% (10 cases, and 7 with no value); dielectric constant κ 4% low and 23% (13 cases, and 1 with no value). Over amorphous materials of all sorts, they were 1% high and 2% for 50 bond lengths, and 1% high and 13% for 53 coordination numbers. The index did no better than predicting no change. No formation energy or thermal conductivity was compared.", "properties": {"Young's modulus": {"bar": "missed, with an error in a change of 31%, against a bar of 22% and 143% for predicting no change", "least_change_taken_as_resolved": "37%"}, "dielectric constant κ": {"bar": "missed, with an error in a change of 23%, against a bar of 15% and 40% for predicting no change", "least_change_taken_as_resolved": "27%"}, "mean bond length": {"bar": "missed, with an error in a change of 2.7% among films, against a bar of 2% and 22% for predicting no change", "least_change_taken_as_resolved": "4%"}, "mean coordination number": {"bar": "missed, with an error in a change of 13% (15% among films), against a bar of 10% and 69% for predicting no change", "least_change_taken_as_resolved": "17%"}}, "failed": {"refractive index": "an error in a change of 76%, against a bar of 3.5% and 18% for predicting no change"}}, "atoms_in_the_cell": {"N": 52, "Si": 46}, "density_g_per_cm3": 2.884, "youngs_modulus_gpa": 244.758, "mean_coordination": 3.49, "mean_bond_length_angstrom": 1.811, "formation_energy_ev_per_atom": -0.95, "pressure_gpa": -6.81, "static_dielectric_constant": 9.541, "refractive_index": 2.297, "bulk_modulus_gpa": 151.098, "shear_modulus_gpa": 99.493, "electronic_dielectric_constant": 4.951, "hse06_gap_between_levels_at_gamma_ev": 1.352, "failures": [], "structure_from_the_learned_potential": {"cubic_cell_side_angstrom": 10.517, "positions_angstrom": {"N": [[0.279, 7.134, 8.643], [5.657, 4.777, 7.749], [1.198, 1.887, 6.836], [9.131, 8.792, 2.64], [4.129, 8.523, 7.581], [9.683, 3.458, 5.612], [3.901, 4.61, 10.249], [8.069, 6.321, 8.748], [7.051, 2.241, 5.584], [7.805, 0.789, 8.834], [9.264, 2.258, 0.094], [9.631, 6.344, 0.624], [0.348, 3.901, 1.953], [6.895, 6.727, 0.885], [6.385, 1.561, 0.85], [7.322, 4.945, 5.674], [7.46, 7.573, 4.816], [8.214, 3.52, 7.912], [1.227, 9.372, 3.655], [9.303, 0.636, 6.049], [9.659, 6.244, 6.048], [5.43, 9.972, 9.714], [8.467, 5.576, 3.125], [4.242, 7.6, 0.313], [1.343, 4.703, 4.535], [5.802, 4.327, 2.162], [8.969, 8.757, 7.461], [2.324, 7.314, 5.303], [1.174, 1.135, 0.9], [6.331, 10.315, 6.827], [0.917, 4.665, 7.484], [8.374, 8.814, 10.246], [0.584, 6.733, 2.941], [4.835, 3.995, 4.808], [0.728, 1.862, 4.085], [7.037, 3.736, 10.029], [3.2, 5.688, 2.548], [4.97, 6.572, 5.744], [1.302, 3.215, 9.698], [2.725, 9.966, 9.637], [3.901, 0.541, 1.432], [7.393, 10.309, 4.236], [3.146, 6.042, 7.876], [5.668, 6.905, 2.983], [0.789, 8.646, 0.87], [3.353, 3.158, 8.17], [4.981, 9.074, 4.731], [1.82, 6.184, 10.303], [0.012, 10.29, 9.19], [5.068, 1.233, 3.835], [5.936, 9.461, 1.982], [3.075, 3.02, 2.858]], "Si": [[2.388, 0.46, 6.462], [4.369, 1.821, 7.33], [7.224, 4.764, 8.633], [0.206, 4.83, 5.91], [3.58, 7.122, 6.607], [9.741, 9.399, 6.011], [8.407, 8.903, 4.206], [5.65, 5.043, 5.984], [8.311, 6.089, 4.868], [4.752, 9.696, 6.375], [5.35, 2.362, 5.17], [1.79, 0.477, 3.971], [6.133, 0.474, 8.431], [6.553, 3.237, 1.077], [3.596, 1.357, 2.925], [4.106, 8.868, 9.417], [5.616, 7.795, 1.477], [8.078, 3.483, 6.202], [5.807, 10.171, 3.636], [9.982, 5.543, 2.15], [5.466, 0.155, 0.817], [8.162, 2.468, 9.299], [0.324, 2.725, 0.542], [3.04, 3.059, 9.998], [10.431, 1.917, 5.634], [5.739, 7.537, 4.568], [1.485, 9.883, 8.414], [3.291, 6.06, 0.671], [1.341, 3.364, 3.348], [1.98, 6.176, 3.814], [0.319, 8.404, 2.534], [8.2, 7.061, 10.379], [8.183, 1.66, 1.518], [9.31, 7.044, 7.673], [4.139, 4.785, 8.51], [8.863, 9.818, 8.871], [0.218, 10.275, 0.416], [8.718, 9.845, 1.282], [0.461, 7.207, 10.445], [1.532, 5.942, 8.547], [2.755, 0.843, 0.235], [1.503, 3.136, 7.963], [1.445, 8.847, 5.317], [7.558, 0.614, 5.738], [6.855, 5.777, 2.347], [4.262, 4.32, 3.1]]}}, "structure_relaxed_by_dft": {"cubic_cell_side_angstrom": 10.517, "positions_angstrom": {"N": [[0.251, 7.118, 8.637], [5.655, 4.795, 7.753], [0.87, 1.823, 7.382], [9.18, 8.829, 2.618], [4.214, 8.465, 7.59], [9.711, 3.41, 5.699], [3.948, 4.693, 10.275], [8.065, 6.299, 8.75], [7.056, 2.235, 5.571], [7.775, 0.788, 8.832], [9.26, 2.258, 0.088], [9.637, 6.347, 0.629], [0.313, 3.855, 2.031], [6.882, 6.723, 0.855], [6.404, 1.55, 0.898], [7.333, 4.931, 5.669], [7.502, 7.554, 4.767], [8.171, 3.509, 7.916], [1.27, 9.317, 3.673], [9.286, 0.583, 6.068], [9.663, 6.219, 6.041], [5.385, 10.028, 9.685], [8.461, 5.57, 3.108], [4.206, 7.669, 0.312], [1.316, 4.658, 4.551], [5.796, 4.307, 2.174], [8.902, 8.722, 7.44], [2.355, 7.125, 5.254], [1.15, 1.148, 0.886], [6.28, 10.376, 6.799], [0.917, 4.696, 7.512], [8.382, 8.803, 10.238], [0.591, 6.707, 2.928], [4.83, 3.986, 4.817], [0.822, 1.836, 4.306], [7.04, 3.731, 10.051], [3.195, 5.659, 2.54], [5.015, 6.567, 5.727], [1.318, 3.339, 9.851], [2.644, 10.241, 9.464], [3.886, 0.571, 1.407], [7.419, 10.308, 4.223], [3.148, 6.052, 7.867], [5.67, 6.89, 2.939], [0.825, 8.639, 0.843], [3.311, 3.242, 8.238], [5.073, 9.015, 4.651], [1.838, 6.214, 10.286], [10.497, 10.29, 9.108], [5.062, 1.211, 3.845], [5.934, 9.474, 1.945], [3.052, 2.997, 2.897]], "Si": [[2.718, 10.421, 6.237], [4.235, 1.825, 7.388], [7.202, 4.755, 8.645], [0.211, 4.806, 5.938], [3.61, 7.092, 6.585], [9.78, 9.36, 6.038], [8.449, 8.917, 4.195], [5.658, 5.033, 5.987], [8.325, 6.066, 4.857], [4.804, 9.611, 6.287], [5.316, 2.333, 5.233], [1.843, 0.419, 4.097], [6.071, 0.585, 8.407], [6.55, 3.227, 1.09], [3.572, 1.327, 2.939], [4.024, 9.001, 9.314], [5.601, 7.809, 1.44], [8.077, 3.464, 6.201], [5.84, 10.163, 3.605], [9.981, 5.532, 2.155], [5.447, 0.165, 0.787], [8.162, 2.457, 9.295], [0.299, 2.729, 0.606], [3.06, 3.169, 10.067], [10.457, 1.86, 5.844], [5.786, 7.495, 4.52], [1.381, 0.164, 8.131], [3.304, 6.119, 0.671], [1.312, 3.306, 3.428], [1.979, 6.105, 3.809], [0.369, 8.394, 2.523], [8.203, 7.044, 10.365], [8.173, 1.608, 1.498], [9.293, 7.027, 7.669], [4.144, 4.824, 8.527], [8.836, 9.812, 8.833], [0.27, 10.244, 0.311], [8.771, 9.808, 1.222], [0.465, 7.211, 10.426], [1.539, 5.988, 8.54], [2.745, 0.934, 0.214], [1.433, 3.213, 8.135], [1.544, 8.684, 5.326], [7.553, 0.604, 5.737], [6.846, 5.764, 2.318], [4.25, 4.299, 3.112]]}}, "run_times": ["melt and quenches on learned NEPs in LAMMPS, and an anneal on PET-MAD-S 1.6, 6 runs (98 to 102 atoms): 5,926 to 8,584 s each on 4 vCPUs (AMD EPYC).", "r²SCAN+rVV10 relaxation in VASP, 6 runs (98 to 102 atoms): 731 to 1,540 s each on 16 vCPUs (AMD EPYC).", "r²SCAN response to a field in VASP, 4 runs (98 to 102 atoms): 710 to 2,116 s each on 16 vCPUs (AMD EPYC, Intel Xeon).", "r²SCAN+rVV10 force constants in VASP, 3 runs (98 to 102 atoms): 328 to 796 s each on 16 vCPUs (AMD EPYC, Intel Xeon).", "r²SCAN+rVV10 elastic constants in VASP, 6 runs (98 to 102 atoms): 687 to 1,414 s each on 16 vCPUs (AMD EPYC).", "HSE06 levels in VASP, 4 runs (98 to 102 atoms): 87 to 179 s each on 16 vCPUs (AMD EPYC, Intel Xeon).", "r²SCAN optical spectrum in VASP, 4 runs (98 to 102 atoms): 377 to 686 s each on 16 vCPUs (AMD EPYC, Intel Xeon).", "r²SCAN+rVV10 force constants in VASP, with no result: 389 s on 16 vCPUs (AMD EPYC)."]}